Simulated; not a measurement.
{"property": "XPS core-level shifts at a defect", "host": "Hf₀.₅Zr₀.₅O₂ in hafnia's polar orthorhombic form, with Hf and Zr in alternate (001) planes", "formula": "HfZrO4", "space_group": "Pc", "defect": "C on a site of O next to Ti on a site of Hf", "symbol": "C_O–Ti_Hf(-2)", "charge": -2, "series": ["Core-level shifts of C in Hf₀.₅Zr₀.₅O₂ in hafnia's polar orthorhombic form, with Hf and Zr in alternate (001) planes", "Core-level shifts of Ti in Hf₀.₅Zr₀.₅O₂ in hafnia's polar orthorhombic form, with Hf and Zr in alternate (001) planes", "Core-level shifts of the host's atoms around a guest on a site of O next to Ti on a site of Hf in Hf₀.₅Zr₀.₅O₂ in hafnia's polar orthorhombic form, with Hf and Zr in alternate (001) planes"], "method": "Every value is calculated by DFT, and not measured, in the plane-wave PAW program VASP 6.6.1. The cell has 144 sites, on a lattice from r²SCAN in our DFT code, with one mean-value k-point, a cutoff of 410 eV and the PAW files C, Hf_sv_GW, O, Ti_sv and Zr_sv. The start is the lowest state of this charge in an earlier search of many sites, shapes and spins, in r²SCAN and HSE06. Its relaxation is in the meta-GGA r²SCAN, as a closed shell. That state's bonds, charges and core levels are used to choose at most three atoms, within 5.5 Å of the defect. On that structure, r²SCAN, the screened hybrid HSE06 and the GGA PBEsol give each one's binding energy as the difference of two total energies (ΔSCF), without and with a whole core hole. Its electron leaves the cell, the valence electrons relax, and the atoms and the other core electrons are held. The hole has no spin, and there is no spin–orbit coupling. Such an energy holds a constant of the PAW file, so only its shift is given, from a reference in the same supercell. Our own code aligns each cell with the perfect one by its far atoms' core levels, and takes out the potential of a charged defect's images, as Kumagai and Oba's point charges (Phys. Rev. B 89, 195205) in the crystal's calculated static permittivity. Bader charges are from critic2, with the smooth valence density summed in the whole density's basins, so they can differ from all-electron ones. The warm-ups start from neutral atoms' density, which in a charged cell draws a harmless warning from VASP's mixer (BRMIX).", "definitions": "A positive shift is to a higher binding energy. It's that between two peaks of one sample, with one Fermi level, in the limit of few defects. A defect that moves the Fermi level also moves all the peaks together, which isn't counted. A charged defect's own potential is counted, with no screening by free carriers or by a nearby defect of the other sign. The initial-state part is from the Kohn–Sham core level in the ground state, and the screening part is the rest, which is negative where the electrons screen the hole better than at the reference. The final state is the one that an SCF with a closed shell reached, and there are no satellites, widths or intensities. Few atoms lie beside a dilute defect, so a shift doesn't show that its peak could be seen. A small v is a vacancy.", "lab_check": "This method missed its lab check, whose mark was a mean miss of 25%. On 36 shifts of a host's atom with one or two known bonds changed, r²SCAN's mean miss was 0.63 eV, or 56% of the measured shifts' mean size (59% in HSE06 and 52% in PBEsol). Of the 34 that were measured at 0.3 eV or more, it gave 33 the right sign and 1 almost no shift, but it gave the smaller shift of Si–H in silicon the wrong sign. All are lines of O, C, Si, Ge or As, so no metal's line was checked, and none was measured at a lone defect in a bulk crystal. They are of the same bond at a surface, at an interface or in a film, where its strain, screening and charge differ. Our shift was too large in 13 of the 14 where our defect was charged (mostly O–H), and too small in 15 of the 22 where it was neutral. On 6 shifts between two forms of a guest, mostly in heavily doped or implanted samples, r²SCAN's mean miss was 2.55 eV (89%), with every sign right. Most of that miss is from two shifts in SiO₂ between forms of opposite charge, which it made about 2.5 times too large.", "known_error": "In our tests in r²SCAN, a cell about twice as large moved 35 shifts at 16 charged defects by a mean 0.02 eV (1.5% of their mean size) and at most 0.08, and 12 shifts at 6 neutral ones by a mean 0.04 eV (6%) and at most 0.15, at a deep defect in silicon. A cutoff of 600 eV with harder PAW files for the light elements moved 20 shifts by a mean 0.01 eV (0.7%). Like atoms' core levels in the perfect cells differ by up to 0.04 eV, and mostly by under 0.01, so a shift of under 0.1 eV means little. Searching 61 defects again, with three times the random moves, found a lower state at 7 of their 183 stable charges (4%).", "lines": [{"line": "C 1s", "atom": "C1", "which": "the defect's own C", "neighbours_in_r²SCAN": "1 Ti at 1.88 Å, 2 Zr at 2.16 to 2.21 Å and 1 Hf at 2.21 Å", "Bader_charge_in_r²SCAN_e": -1.6, "against": "the line of C_O(-2) in the same crystal", "shift_eV": {"r²SCAN": 0.52, "HSE06": 0.56, "PBEsol": 0.48}, "agreement_between_methods": "The three methods agree on the sign. They span 0.08 eV, or 15% of their mean size.", "parts_in_r²SCAN_eV": {"initial_state": 0.55, "screening": -0.03}, "alignment_and_images_included_in_r²SCAN_eV": -0.04, "reference_sites_in_r²SCAN": [{"neighbours": "2 Hf at 2.09 to 2.15 Å, 2 Zr at 2.10 to 2.13 Å and 3 O at 2.63 to 2.64 Å", "Bader_charge_e": -1.77}]}, {"line": "Ti 2p", "atom": "Ti2", "which": "the defect's own Ti", "neighbours_in_r²SCAN": "1 C at 1.88 Å and 6 O at 2.03 to 2.40 Å", "Bader_charge_in_r²SCAN_e": 2.09, "against": "the line of Ti_Hf(0) in the same crystal", "shift_eV": {"r²SCAN": -2.22, "HSE06": -2.55, "PBEsol": -2.05}, "agreement_between_methods": "The three methods agree on the sign. They span 0.50 eV, or 22% of their mean size.", "parts_in_r²SCAN_eV": {"initial_state": -1.98, "screening": -0.24}, "alignment_and_images_included_in_r²SCAN_eV": -0.26, "reference_sites_in_r²SCAN": [{"neighbours": "7 O at 1.87 to 2.41 Å", "Bader_charge_e": 2.32}]}, {"line": "Zr 3d", "atom": "Zr6", "which": "the Zr whose bonds the defect changes most, or one of several such, which is on or near a site of its own, 2.2 Å from the nearest part of the defect", "neighbours_in_r²SCAN": "6 O at 2.09 to 2.27 Å and 1 C at 2.16 Å", "Bader_charge_in_r²SCAN_e": 2.5, "against": "the line of Zr in the perfect crystal", "shift_eV": {"r²SCAN": -1.35, "HSE06": -1.43, "PBEsol": -1.25}, "agreement_between_methods": "The three methods agree on the sign. They span 0.18 eV, or 13% of their mean size.", "parts_in_r²SCAN_eV": {"initial_state": -0.96, "screening": -0.39}, "alignment_and_images_included_in_r²SCAN_eV": -0.29, "reference_sites_in_r²SCAN": [{"neighbours": "7 O at 2.04 to 2.26 Å", "Bader_charge_e": 2.67}]}], "structure_in_r²SCAN": {"shape": "One C lies on a 4-fold site of O, with 1 Ti at 1.88 Å, 2 Zr at 2.16 to 2.21 Å, 1 Hf at 2.21 Å and 6 O at 2.61 to 2.79 Å. One Ti lies on a 7-fold site of Hf, with 1 C at 1.88 Å and 6 O at 2.03 to 2.40 Å. Those two atoms are 1.88 Å apart. The site of O that holds C is of kind 1 of 4, which has 2 Hf at 2.12 to 2.24 Å and 2 Zr at 2.15 to 2.26 Å in the perfect crystal.", "largest_force_eV_per_Å": 0.03, "triplet_above_the_closed_shell_at_this_structure_and_k_point_eV": 2.44, "nearest_and_most_shifted_atoms": {"columns": "atom, x, y and z (Å from the defect's middle), Bader charge (e), and initial-state shift (eV; C 1s, Hf 4f, O 1s, Ti 2p and Zr 3d) from its own site in the perfect crystal, or for one of the defect's own atoms from its reference", "rows": ["C1 -0.653 -0.413 0.538 -1.60 +0.55", "Ti2 0.653 0.413 -0.538 +2.09 -1.98", "O3 -0.180 2.078 -1.334 -1.31 -0.33", "O4 1.272 1.521 1.113 -1.29 -0.32", "O5 1.724 -0.874 -1.887 -1.34 -0.42", "Zr6 0.360 -1.814 1.829 +2.50 -0.96", "O7 2.009 -0.844 0.603 -1.31 -0.29", "Zr8 -2.228 0.449 1.835 +2.54 -0.79", "Hf9 -1.883 -1.811 -0.661 +2.56 -0.70", "O10 2.475 1.554 -1.462 -1.30 -0.56", "O11 -0.921 -0.577 -2.049 -1.31 -0.51", "O12 -0.873 -0.502 3.199 -1.34 -0.28", "O13 -1.399 -2.910 1.124 -1.32 -0.35", "O14 -3.376 -0.933 0.591 -1.34 -0.33", "O15 -1.443 2.272 1.234 -1.32 -0.37", "O16 -0.225 -2.951 -1.456 -1.32 -0.35", "O17 -2.817 1.496 3.752 -1.33 -0.38"]}, "references": {"C_O(-2)": "One C lies on a 4-fold site of O, with 2 Hf at 2.09 to 2.15 Å, 2 Zr at 2.10 to 2.13 Å and 3 O at 2.63 to 2.64 Å. The site of O that holds C is of kind 1 of 4, which has 2 Hf at 2.12 to 2.24 Å and 2 Zr at 2.15 to 2.26 Å in the perfect crystal.", "Ti_Hf(0)": "One Ti lies on a 7-fold site of Hf, with 7 O at 1.87 to 2.41 Å."}, "primitive_cell_Å": ["0.0000 5.0511 0.0000", "-0.0077 0.0000 5.0781", "5.2654 0.0000 -0.0080"], "supercell_matrix": [[-2, 1, -1], [1, -2, -1], [-1, -2, 1]], "nearest_image_Å": 12.5}, "run_times": ["r²SCAN relaxation in VASP, with core levels and a triplet's single point, 3 runs (144 atoms): 993 to 2,182 s each on 16 vCPUs (AMD EPYC, Intel Xeon).", "r²SCAN relaxation of the perfect cell in VASP, with core levels (144 atoms): 748 s on 16 vCPUs (AMD EPYC).", "r²SCAN single point in VASP, and its Bader charges in critic2, 4 runs (144 atoms): 243 to 341 s each on 16 vCPUs (AMD EPYC, Intel Xeon).", "r²SCAN single points without a core hole and with each, in VASP, from a semilocal warm-up, 5 runs (144 atoms): 470 to 1,465 s each on 16 vCPUs (AMD EPYC, Intel Xeon).", "HSE06 single point without a core hole, in VASP, from a semilocal warm-up, 4 runs (144 atoms): 1,276 to 1,858 s each on 16 vCPUs (AMD EPYC, Intel Xeon).", "HSE06 single point with a core hole, in VASP, from a semilocal warm-up, 10 runs (144 atoms): 953 to 11,132 s each on 16 vCPUs (AMD EPYC, Intel Xeon).", "PBEsol single points without a core hole and with each, in VASP, from a semilocal warm-up, 5 runs (144 atoms): 306 to 868 s each on 16 vCPUs (AMD EPYC, Intel Xeon).", "PBEsol single point without a core hole, in VASP, from a semilocal warm-up (144 atoms): 122 s on 16 vCPUs (AMD EPYC)."]}